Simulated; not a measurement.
{"formula": "SrZrF6", "space_group": "Cmme", "property": "point defect", "of": {"defect": "Zr vacancy"}, "method": {"name": "r²SCAN supercell at one k-point, searched from several starting structures in PBEsol, corrected for its size, and set against HSE06's band edges", "program": "VASP 6.6.1, with our DFT code for the band edges and the permittivity, and pydefect 0.10.1 for the correction"}, "notes": ["Charges from +2 to −4 were calculated, in a supercell of 96 atoms whose images lie 10.7 Å apart. There, at one mean-value k-point, away from Γ, VASP relaxed 59 defect structures with PBEsol, and then, with r²SCAN, the best at each charge that the defect held. A relaxation stops, often at its first step in the second functional, once it is predicted to gain under 4 meV more in the first or 8 meV in the second, and that gain is counted. One that runs out of steps may have up to 50 meV left. The size correction (after Kumagai and Oba) uses a static permittivity of 8.4 to 14.4 by axis.", "Only the nearest neighbours are listed, so longer bonds may be left out.", "The remaining notes are on the crystal's structure and ground state.", "The gap of a halide in r²SCAN is typically 25 to 35% too narrow, by our tests."], "caution": "Some of these results are doubtful; see the notes after them.", "values": {"stable_charges": null, "transition_levels": null, "formation_energy_with_fermi_level_at_valence_band_top_eV": null, "formation_energy_with_fermi_level_in_mid_gap_eV": null}, "structure": {"cell": {"a": 7.55, "b": 10.946, "c": 5.332}, "sites": [["Sr", "4g", 0, 0.25, 0.4531], ["Zr", "4a", 0.25, 0, 0], ["F", "8m", 0, 0.0764, 0.1543], ["F", "16o", 0.1888, 0.1281, 0.7385]], "relaxed_in": "r²SCAN", "starting_structure": "a calculated one from the Materials Project"}, "ground_state": {"method": "r²SCAN", "program": "our DFT code", "energy_above_hull_meV_per_atom": 0, "magnetic_order": "none"}, "notes_on_the_results": {"notes": ["The band edges are HSE06's, by our DFT code, 8.7 eV apart. Aligned by the mean electrostatic potential, HSE06's valence-band top lies 1.05 eV below r²SCAN's, and its conduction-band bottom 0.50 eV above r²SCAN's, whose gap is 7.17 eV with the supercell's settings. Unless it is said below, a deep level stays put while those edges move, so its depth changes by that edge's shift.", "The defect's levels aren't settled, since at a charge of +2 a run didn't finish or didn't settle, and at a charge of −2, −3 and −4 the whole cell rearranged. Started from the same rearrangement, the perfect supercell gains nothing that matters in PBEsol, so the rearrangement is the defect's own, and reaches too far for this cell.", "The study goes on without counting those runs of the defect, so none of the numbers below is settled. That leaves no calculated state at a charge of −2 and −3, though one there may be stable. It may lie far lower, so any formation energy below may be far too high, and any charge beyond those that were calculated is a guess. As the Fermi level rises through the gap, the defect's charge goes from +2 to +1, then 0, then −1, then −4. (+2/+1) lies 1.37 eV above the valence-band top and 7.35 eV below the conduction-band bottom. (+1/0) lies 1.60 eV above the valence-band top and 7.12 eV below the conduction-band bottom. (0/−1) lies 2.36 eV above the valence-band top and 6.36 eV below the conduction-band bottom. (−1/−4) isn't settled: at a charge of −2, a state that holds its hole may be missing. The charge of −1 may not be stable at all, since the state at a charge of −3 may lie lower.", "At a charge of −4, its 8 nearest F (at first 2.03 to 2.22 Å away) move about 0.35 Å outwards. At a charge of −1, with one unpaired electron and 95% of the atoms' spin on two F, one F atom nearby moves 2.5 Å, into the empty site, and then has 2 F at 1.61 to 1.82 Å, while one other F atom moves 1.5 Å. At a charge of 0, one F atom nearby moves 2.5 Å, into the empty site, and then has 2 F at 1.58 to 1.84 Å, while one other F atom moves 1.7 Å, and 4 atoms have between them formed 2 F–F bonds of 1.43 to 1.58 Å. At a charge of +1, with one unpaired electron and 95% of the atoms' spin on two F, one F atom nearby moves 2.5 Å, into the empty site, and then has 1 F at 1.45 Å, while one other F atom moves 1.3 Å, and 4 atoms have between them formed 2 F–F bonds of 1.45 to 1.61 Å. At a charge of +2, one F atom nearby moves 1.8 Å, and then has 1 F at 1.47 Å, while 4 other F atoms move 1.0 to 1.6 Å, and 6 atoms have between them formed 3 F–F bonds of 1.47 to 1.50 Å.", "Formation energy, not settled: 2.78 eV with the Fermi level in mid-gap (3.96 eV at the valence-band top and −14.66 eV at the conduction-band bottom), under the conditions of growth that favour the defect most, with a chemical potential, counted from the element at 0 K, of −16.04 eV for Zr, in equilibrium with F₂ gas at 1000 K and 1 bar and solid Sr₅Zr₃F₂₂ from the Materials Project. Under the conditions that favour it least, it costs 16.04 eV more. Where the energy is below zero, the defect would form until it had moved the Fermi level.", "At a charge of 0 the defect can capture an electron from the conduction-band bottom, which frees 6.36 eV. Its luminescence isn't settled, since the run at a charge of −1 with the atoms held didn't finish.", "At a charge of +2, −2 and −4 at least one starting structure didn't settle, or rearranged the whole cell, and is left out. At a charge of −2 or above, the vacancy's holes can bond the anions around it in many ways. So further starting structures brought those anions together, or moved one towards the empty site. The most promising new structures, if any, were also relaxed in r²SCAN, and count where it finds them clearly lower. A still lower one isn't ruled out. Not every starting structure settled in the search for a distortion that traps a hole at a charge of −4, so a lower state at a charge of −3 may have been missed.", "These further numbers aren't settled. States at a charge of −2, −3 and −4 aren't counted, since the whole cell rearranged. If they are counted, then by r²SCAN's own states, at +2, +1, 0, −1, −2, −3 and −4, (−1/−2) lies 3.03 eV above the valence-band top, the metastable (−3/−4) lies 3.07 eV above the valence-band top, (−2/−4) lies 3.23 eV above the valence-band top, the metastable (−2/−3) lies 3.39 eV above the valence-band top and the uncounted state at a charge of −3 misses being stable by 0.16 eV. The formation energy in mid-gap is then 1.35 eV, under the conditions of growth that favour the defect most. At a charge of −3 the search for a trapped hole found one that is bound by 6.02 eV, but without the hole that structure relaxes in PBEsol to 0.24 eV below the counted one at −4. The distortion that traps the hole costs 1.66 eV, so that its light would peak at 1.05 eV."], "on_the_method": {"known_error": "This sort of defect wasn't checked systematically, but donors' levels deeper than 0.1 eV were 0.4 eV from measured ones on average, and anion vacancies' 0.6 eV; formation energies were 0.5 eV off for Schottky and Frenkel pairs, nearly all in halides, and a like calculation of neutral oxygen vacancies was 0.8 eV off."}}, "run_times": {"this_property": ["Our DFT code, r²SCAN single point (16 atoms, 54 k-points): 13 s on 4 vCPUs (Intel Xeon).", "Our DFT code, HSE06 single point with band energies (16 atoms, 36 k-points, bands at 1 k-point): 53 s on 16 vCPUs (Intel Xeon).", "Our DFT code, r²SCAN single point with band energies (16 atoms, 90 k-points, bands at 4 k-points): 15 s on 4 vCPUs (Intel Xeon).", "Our DFT code, r²SCAN DFPT Γ-point phonons, permittivity and Born charges with their ground state (16 atoms, 54 k-points, further k-points of its own for the field's response): 24 s on 16 vCPUs (AMD EPYC).", "pydefect, finite-size charge corrections, 59 runs: 2 to 4 s each on 4 vCPUs, summing to 2.3 min.", "Its runs, timed or not, include those on the perfect crystal, and any on an element, but not those behind its hull of competing phases."]}}